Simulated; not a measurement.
{"formula": "V3Zn2N", "space_group": "P4_132", "property": "electron–phonon coupling and superconductivity", "method": {"name": "An attempt at harmonic phonons and their coupling to the electrons by linear response in r²SCAN, without spin–orbit coupling, and then at the isotropic Eliashberg equations, with an assumed μ* of 0.13, the conventional value (arXiv:cond-mat/9604124), which we take at the phonons' root mean square energy", "program": "dft"}, "notes": ["The DFT code relaxed the crystal again in r²SCAN, where its volume is the same. Linear response gave its harmonic phonons and their coupling to the electrons, on a mesh that stands for a supercell 11 Å wide. The electrons' smearing of 0.4 eV, with which the phonons were calculated, can hide a weak charge-density wave. For the sums over the Fermi surface, the phonons and their coupling were interpolated onto a much denser mesh."], "caution": "Some of these results are doubtful; see the notes after them.", "structure": {"cell": {"a": 6.521}, "sites": [["V", "12d", 0.125, 0.2122, 0.4622], ["Zn", "8c", 0.0731, 0.0731, 0.0731], ["N", "4a", 0.375, 0.375, 0.375]], "relaxed_in": "r²SCAN", "starting_structure": "a calculated one from the Materials Project"}, "values": {"electron_phonon_coupling_lambda": null, "superconducting_temperature_K": null}, "ground_state": {"method": "r²SCAN", "program": "dft", "energy_above_hull_meV_per_atom": 0, "magnetic_order": "none"}, "notes_on_the_results": {"notes": ["No value is given. It is a semimetal or a poor metal, with a plasma energy of 1.4 eV in r²SCAN, whose few carriers depend too much on the functional and the mesh.", "The run's numbers follow all the same. They may be far off.", "Coupling: λ = 0.24, with 0.32 states per eV per atom at r²SCAN's Fermi level. The phonons that couple have a logarithmic mean of 32.4 meV and a root mean square of 38.0 meV, so λ⟨ω²⟩ = 343 meV². That product goes inversely as the mass of the atoms that move, so it weighs light atoms most, and compares the strength of scattering only between crystals of like masses. The highest phonon is 77.3 meV.", "Phonons under 31.3 meV give half of λ. By wavevector, the 37% of the zone that couples most strongly gives half. The three lowest of the 72 branches give 2%. By the atoms that move, V gives 0.14, Zn gives 0.07 and N gives 0.03.", "Transition: the isotropic Eliashberg equations give none down to 0.1 K with an assumed repulsion of μ* = 0.13, or even 0.10.", "The coupling makes the electrons 1 + λ = 1.24 times as heavy, and with that their heat capacity over the temperature is γ = 5.54 mJ/(mol K²) per formula unit. The bands alone give a plasma energy of E = 1.4 eV and a Fermi speed of v = 0.17 × 10⁶ m/s, in the mean over directions. With no isotropic transition, no gap, penetration depth or coherence length is given.", "With an eighth of the points on the mesh for the Fermi surface, λ comes out 2% higher. The density of states on the mesh for the Fermi surface is 12% above the converged one, so λ is probably about as much too high. The figure that is given for the states at the Fermi level is the converged one, and not the mesh's. The phonons' own mesh wasn't refined. At q = (0.5, 0, 0) and q = (0.5, 0.5, 0.5) in the reciprocal axes of the cell that is given, where a distortion would double the primitive cell, the phonons are merely interpolated, so an instability there could be missed."], "on_the_method": {"known_error": "In our tests on 39 superconductors it gave 0.3 to 5.5 times the measured transition temperature, and typically 1.3 times, on 20 its λ was typically 1.5 times the value inferred from experiment, and a few metals that hardly superconduct, or don't, got transitions of up to 12 K. Those runs had passed the checks that this one failed."}}, "run_times": {"this_property": ["r²SCAN single point (24 atoms, 32 k-points): 14 s on 4 vCPUs (AMD EPYC).", "r²SCAN single point (24 atoms, 500 k-points): 18 s on 16 vCPUs (AMD EPYC).", "r²SCAN relaxation (24 atoms, 128 k-points, 4 steps): 11 s on 16 vCPUs (AMD EPYC).", "r²SCAN DFPT electron–phonon coupling with its ground state, Boltzmann resistivity and Eliashberg equations (24 atoms, 108 k-points, 4-point q-mesh, 2,048-point fine k- and q-mesh): 54 min on 60 vCPUs (Intel Xeon).", "Together these used 55 vCPU-hours."]}}